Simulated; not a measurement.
{"property": "how strain changes a point defect's energies", "host": "hcp Ru", "formula": "Ru", "defect": "Ta on a site of Ru", "symbol": "Ta_Ru", "method": "Plane-wave PAW DFT, in a supercell of 96 sites with 6×6×6 k-points, Methfessel–Paxton smearing of 0.2 eV and the defect's own symmetry, at 0 K and without vibrations, dispersion or spin–orbit coupling. It started on that site and was rattled and relaxed, and no other site was searched. PBEsol relaxed the atoms to 0.005 eV/Å without strain, and to 0.01 at each strain of the series. r²SCAN and RPBE each moved the atoms again, without strain. Each method has its own lattice and elastic constants, and its cutoff's middle is 390 eV in PBEsol, 450 eV in r²SCAN and 390 eV in RPBE. Each relaxed cell was searched for lower electronic states of that symmetry. A strained one starts from the unstrained structure and magnetic order, so another form may come lower under strain. Dipoles come from the stress less the perfect supercell's, averaged over the defect's own symmetry.", "known_error": "On about 4×4×4 k-points the main method (PBEsol, or RPBE in Fe, Co and Ni) missed 63 measured volumes of solutes and vacancies in elemental metals by just over 25% of their mean size on average, with every clear sign right, which narrowly fails a mark that was set beforehand. It was worst in iron and for both vacancies that were checked, whose contractions came out about twice the measured ones. No compound was checked. The series' departures from straight lines depend on the k-mesh, and are unsure.", "definitions": "Strain and stress are positive in tension. The conventional cell's a lies along x and its b in the plane of x and y, and tensors are listed as xx, yy, zz, yz, xz and xy. The elastic dipole is minus the formation energy's slope in the strain, with the atoms' chemical potentials fixed. The relaxation volume is that energy's slope in the pressure, where 1 Å³ is 6.24 meV/GPa. It's the crystal's change of volume at a fixed number of sites. An atom's listed neighbours are only its nearest, and may leave out bonds that are over about a tenth longer. Under biaxial strain the crystal is a film on the named plane with a free face, and under uniaxial stress a bar along the named direction with free sides, both by linear elasticity.", "notes": ["In this host the slopes under biaxial strain or uniaxial stress may depend on the k-mesh. In three of eight repeats on a finer k-mesh in non-cubic metals, a single defect's slope under biaxial strain or uniaxial stress moved by 12 to 17%, while its volume held."], "host_crystal": {"space_group": "P6_3/mmc", "a_b_c_Å": {"PBEsol": [2.691, 2.691, 4.247], "r²SCAN": [2.704, 2.704, 4.262], "RPBE": [2.734, 2.734, 4.312]}, "volume_per_atom_Å3": {"PBEsol": 13.32, "r²SCAN": 13.49, "RPBE": 13.96}, "bulk_modulus_GPa": {"PBEsol": 347, "r²SCAN": 338, "RPBE": 296}, "elastic_constants_in_PBEsol_GPa": {"C11": 630, "C12": 203, "C13": 189, "C33": 711, "C44": 209, "C66": 214}}, "structure_in_PBEsol": {"point_group_within_0.04_Å": "-6m2", "in_words": "One Ta has 12 Ru at 2.67 to 2.72 Å, and lies on a site of Ru, which in the perfect crystal has 12 neighbours at a mean 2.66 Å.", "nearest_atoms_Å": ["Ta 0.00 0.00 0.00", "Ru 1.36 -0.79 2.15", "Ru 1.36 -0.79 -2.15", "Ru 0.00 1.57 2.15", "Ru -1.36 -0.79 2.15", "Ru 0.00 1.57 -2.15", "Ru -1.36 -0.79 -2.15", "Ru -1.37 2.35 0.00", "Ru -2.72 0.01 0.00", "Ru 1.35 -2.36 0.00", "Ru 2.72 0.01 0.00", "Ru -1.35 -2.36 0.00", "Ru 1.37 2.35 0.00"]}, "Bader_charges_and_volumes_in_PBEsol": "Ta +1.26 e and 12.0 Å³", "elastic_dipole_eV": {"PBEsol": [7.9, 7.9, 10.3, 0.0, 0.0, 0.0], "r²SCAN": [7.9, 7.9, 10.5, 0.0, 0.0, 0.0], "RPBE": [7.2, 7.2, 9.4, 0.0, 0.0, 0.0]}, "relaxation_volume_Å3": {"PBEsol": 4.0, "r²SCAN": 4.1, "RPBE": 4.3}, "slopes_of_the_formation_energy": {"meV_per_%_of_biaxial_strain": {"(0 0 1)": {"PBEsol": -103, "r²SCAN": -102, "RPBE": -95}}, "meV_per_%_of_strain_under_uniaxial_stress": {"[1 0 0]": {"PBEsol": -38, "r²SCAN": -38, "RPBE": -36}}}, "agreement_of_the_methods": "Each of the defect's volumes and slopes has 3 methods. Of the 3 that aren't close to zero, they agree on every sign, and their range is a median 7% of the largest size.", "series_in_PBEsol": {"hydrostatic_pressure": {"volume_change_%": [-1.5, 0.0, 1.5], "pressure_GPa": [5.41, 0.0, -5.01], "defect": {"change_in_formation_energy_meV": [132, 0, -128], "mean_distance_from_Ta_to_its_12_nearest_Ru_Å": [2.68, 2.695, 2.709]}}, "biaxial_strain_on_(0 0 1)": {"strain_%": [-2.0, -1.0, 0.0, 1.0, 2.0], "stress_GPa": [-16.55, -7.79, 0.0, 6.87, 12.88], "volume_change_per_unit_strain": 1.47, "defect": {"change_in_formation_energy_meV": [222, 106, 0, -102, -202], "mean_distance_from_Ta_to_its_12_nearest_Ru_Å": [2.667, 2.68, 2.695, 2.709, 2.723]}}, "uniaxial_stress_along_[1 0 0]": {"strain_%": [-1.0, 0.0, 1.0], "stress_GPa": [-5.65, 0.0, 5.15], "volume_change_per_unit_strain": 0.54, "defect": {"change_in_formation_energy_meV": [38, 0, -38], "mean_distance_from_Ta_to_its_12_nearest_Ru_Å": [2.689, 2.695, 2.7]}}}, "run_times": ["PBEsol relaxation, in the DFT code (96 atoms): 22 s on 32 vCPUs (AMD EPYC).", "PBEsol relaxation and search for lower states of the perfect supercell, in the DFT code (96 atoms): 78 s on 32 vCPUs (AMD EPYC).", "PBEsol relaxation and search for lower states, in the DFT code (96 atoms): 250 s on 32 vCPUs (AMD EPYC).", "PBEsol relaxations and searches for lower states under strain of the perfect supercell, in the DFT code, 3 runs (96 atoms): 152 to 347 s each on 32 vCPUs (AMD EPYC).", "PBEsol relaxations and searches for lower states under strain, in the DFT code, 3 runs (96 atoms): 524 to 1,308 s each on 32 vCPUs (AMD EPYC).", "r²SCAN relaxation and search for lower states of the perfect supercell, in the DFT code (96 atoms): 107 s on 32 vCPUs (AMD EPYC).", "r²SCAN relaxation and search for lower states, in the DFT code (96 atoms): 499 s on 32 vCPUs (AMD EPYC).", "RPBE relaxation and search for lower states of the perfect supercell, in the DFT code (96 atoms): 71 s on 32 vCPUs (AMD EPYC).", "RPBE relaxation and search for lower states, in the DFT code (96 atoms): 289 s on 32 vCPUs (AMD EPYC)."]}